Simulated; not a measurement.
{"formula": "Sc4Zn3Al", "space_group": "R-3m", "property": "electric field gradients and quadrupole couplings", "method": {"name": "r²SCAN", "program": "dft", "known_error": "In our tests on 74 crystals, 83 quadrupole couplings of various elements lay typically 10% from the measured ones, and within 25% four times in five, though small ones can be far off."}, "notes": ["The gradients are for atoms at rest. Vzz is the tensor's principal value of largest size. A coupling is the size of eQVzz/h, for the isotope's tabulated quadrupole moment Q (Stone, IAEA, INDC(NDS)-0833, 2021). A site's number counts its element's sites in the structure's order."], "caution": "Some of these results are doubtful; see the notes after them.", "values": {"sites": {"Sc1": {"Vzz_1e21_V_per_m2": -0.29, "asymmetry": 0.0, "isotope": "45Sc", "quadrupole_coupling_size_MHz": 1.54, "highest_NQR_line_MHz": 0.33}, "Sc2": {"Vzz_1e21_V_per_m2": 0.21, "asymmetry": 0.0, "isotope": "45Sc", "quadrupole_coupling_size_MHz": 1.14, "highest_NQR_line_MHz": 0.244}, "Zn1": {"Vzz_1e21_V_per_m2": 0.74, "asymmetry": 0.0, "isotope": "67Zn", "quadrupole_coupling_size_MHz": 2.17, "highest_NQR_line_MHz": 0.652}, "Zn2": {"Vzz_1e21_V_per_m2": -0.1, "asymmetry": 0.0, "isotope": "67Zn", "quadrupole_coupling_size_MHz": 0.306, "highest_NQR_line_MHz": 0.092}, "Al": {"Vzz_1e21_V_per_m2": -0.17, "asymmetry": 0.0, "Vzz_axis": "along c (towards a neighbouring Sc)", "isotope": "27Al", "quadrupole_coupling_size_MHz": 0.603, "highest_NQR_line_MHz": 0.181}}}, "structure": {"cell": {"a": 4.729, "c": 23.178}, "sites": [["Sc", "6c", 0, 0, 0.1227], ["Sc", "6c", 0, 0, 0.3728], ["Zn", "3a", 0, 0, 0], ["Zn", "6c", 0, 0, 0.2478], ["Al", "3b", 0, 0, 0.5]], "relaxed_in": "r²SCAN", "starting_structure": "a calculated one from the Alexandria database"}, "ground_state": {"method": "r²SCAN", "program": "dft", "energy_above_hull_meV_per_atom": 0, "magnetic_order": "none"}, "notes_on_the_results": {"notes": ["By Löwdin's projections, Al's p orbital along the axis of Vzz holds 1.04 electrons, and the two across it 1.03 each on average. These counts move charge from anions to cations, so they compare only between sites with like neighbours, and to about 0.03 electron. In our tests an imbalance of under 0.2 electron followed the gradient poorly.", "At Sc1, Sc2, Zn1 and Zn2, a coarser mesh of k-points may change the gradient by up to a quarter, or by 0.04 × 10²¹ V/m² where it is small."]}, "run_times": {"this_property": ["r²SCAN single point with electric field gradients, 2 runs (8 atoms): 8 s (1,372 k-points) and 12 s (2,916 k-points) on 16 vCPUs (AMD EPYC).", "r²SCAN single point (8 atoms, 784 k-points): 21 s on 4 vCPUs (AMD EPYC).", "Together these used 6.7 vCPU-minutes."]}}